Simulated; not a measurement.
{"formula": "Y2Ni12As7", "space_group": "P-6", "property": "surface energy and work function", "of": {"face": "(1 1 -2 0)", "terminations": ["Ni, with YAs (out of Y2As) at 0.11 Å, Ni at 0.19 Å and NiAs at 0.98 Å beneath it as cut", "Y (out of Y2As), with As at 0.81 Å beneath it as cut"]}, "method": {"name": "r²SCAN on a slab", "program": "dft", "known_error": "In our r²SCAN tests, work functions were 0.2 eV too low on average and up to 0.7 (37 faces of 16 crystals), and five elements' mean surface energies within 21% of measurement; compounds' are untested."}, "notes": ["The slab has no spin, so any moment that Ni would take up at the face is left out.", "The surface stress is rough: in our test on one face of a metal, it went from 0.8 to 1.9 N/m with the mesh and the thickness.", "The cut isn't flat, but goes round some atoms.", "The cut breaks 17.9 Ni–Ni (2.65 to 2.92 Å), 17.9 Y–Ni (3.05 to 3.27 Å), 16.3 Ni–As (2.25 to 2.63 Å) and 6.5 Y–As (2.96 to 2.97 Å) bonds per nm², for the two new faces together.", "The slab's two sides differ, so its energy and stress are their means, and any pair of numbers is in the order of the terminations.", "The slab is bare and stoichiometric. A learned potential (PET-OMat) chose its cut and starting positions, from which r²SCAN relaxed it, with its middle held. A reconstruction may have been missed, and no other thickness was tried."], "structure": {"cell": {"a": 9.289, "c": 3.81}, "sites": [["Y", "1a", 0, 0, 0], ["Y", "1d", "1/3", "2/3", 0.5], ["Ni", "3j", 0.1028, 0.3915, 0], ["Ni", "3j", 0.3878, 0.2053, 0], ["Ni", "3k", 0.0432, 0.7593, 0.5], ["Ni", "3k", 0.5528, 0.124, 0.5], ["As", "1e", "2/3", "1/3", 0], ["As", "3j", 0.0713, 0.6233, 0], ["As", "3k", 0.2612, 0.0356, 0.5]], "relaxed_in": "r²SCAN", "starting_structure": "a calculated one from the Materials Project", "slab": {"atoms": 63, "thickness_A": 13.9, "surface_cell": {"a": 3.81, "b": 16.09, "gamma": 90.0}}}, "values": {"mean_surface_energy_J_per_m2": 1.33, "work_function_eV": [4.08, 3.73], "mean_tensile_surface_stress_averaged_over_directions_N_per_m": -0.1, "outer_atoms_move_out_from_slab_middle_A": [{"Ni": -0.44}, {"Y": -0.28}]}, "ground_state": {"method": "r²SCAN", "program": "dft", "energy_above_hull_meV_per_atom": 0, "magnetic_order": "none"}, "notes_on_the_results": {"notes": ["Another cut of this face gives 1.34 J/m², as the mean of its two sides."]}, "run_times": {"this_property": ["The learned potential PET-OMat, first guess at the structure, which DFT may not use (21 atoms): 8 s on 4 vCPUs (AMD EPYC).", "The learned potential PET-OMat, screening and relaxations of candidate slabs, 3 runs (at most 112 atoms): from 31 s (1 face) to 3.7 min (10 faces) on 16 vCPUs (AMD EPYC), summing to 5.0 min.", "r²SCAN relaxation in a fixed cell, 4 runs (cell with vacuum, 5 steps): from 57 s (63 atoms, 16 k-points) to 3.0 min (63 atoms, 30 k-points) on 16 vCPUs (AMD EPYC), summing to 8.2 min.", "r²SCAN single point, 7 runs: from 40 s (21 atoms, 648 k-points) to 3.6 min (63 atoms, 60 k-points, cell with vacuum) on 16 vCPUs (AMD EPYC), summing to 14 min.", "Together these used 7.3 vCPU-hours.", "These runs were for 4 cuts of its faces together."]}}